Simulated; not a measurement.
{"formula": "Pb4ZnTiNb2O12", "space_group": "Pm", "property": "Bader charges", "method": {"name": "r²SCAN, with Bader's analysis of the density", "program": "our DFT code", "known_error": "In our tests on over 100 crystals, our DFT code's and VASP's mean charges of an element differed by 0.01 e in the median, and by about 0.3 e at most, in perchlorates, where our DFT code's match a calculation with all the electrons."}, "notes": ["Sites are numbered by element in the order of the structure's list, and are given only where an element's atoms differ by 0.05 e or more.", "A Bader charge is not an oxidation state: in a salt it's usually smaller, and in an alloy it also counts how the atoms share the space.", "Our own script averages the atoms' charges, and gives any maximum of the density on a bond between two like atoms of a non-metal or metalloid to those atoms.", "The values leave out spin–orbit coupling.", "The remaining notes are on the crystal's structure and ground state.", "The gap in r²SCAN is typically 20 to 30% too narrow, by our tests."], "structure": {"cell": {"a": 3.93, "b": 16.385, "c": 4.219, "beta": 90.14}, "sites": [["Pb", "2c", 0, 0.1012, 0], ["Pb", "2c", 0.0468, 0.3831, 1.0008], ["Zn", "1a", 0.5329, 0, 0.4623], ["Ti", "1b", 0.5502, 0.5, 0.4526], ["Nb", "2c", 0.545, 0.2536, 0.4588], ["O", "1a", 0.0411, 0, 0.3863], ["O", "1a", 0.5677, 0, 0.9289], ["O", "1b", 0.0528, 0.5, 0.3681], ["O", "1b", 0.5533, 0.5, 0.8701], ["O", "2c", 0.0516, 0.2661, 0.3851], ["O", "2c", 0.552, 0.2609, 0.8917], ["O", "2c", 0.5542, 0.3821, 0.3643], ["O", "2c", 0.5624, 0.1413, 0.3931]], "relaxed_in": "r²SCAN", "starting_structure": "a calculated one from the Alexandria database"}, "values": {"mean_charges_e": {"Pb": 1.41, "Zn": 1.35, "Ti": 2.3, "Nb": 2.82, "O": -1.24}, "charges_of_unlike_sites_e": {"Pb1": 1.38, "Pb2": 1.44, "O1": -1.26, "O2": -1.28, "O3": -1.28, "O4": -1.19, "O5": -1.26, "O6": -1.2, "O7": -1.29, "O8": -1.2}, "mean_basin_volumes_Å3": {"Pb": 20.4, "Zn": 8.9, "Ti": 7.2, "Nb": 9.4, "O": 12.9}}, "ground_state": {"method": "r²SCAN", "program": "our DFT code", "energy_above_hull_meV_per_atom": 32, "magnetic_order": "none"}, "run_times": {"this_property": ["Our DFT code, r²SCAN single point with Bader charges (20 atoms, 160 k-points): 38 s on 16 vCPUs (Intel Xeon)."]}}